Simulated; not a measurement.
{"formula": "LiSrGdS3", "space_group": "C2/m", "property": "magnetic ground state among collinear orders", "method": {"name": "r²SCAN", "program": "dft", "known_error": "On compounds whose moments are Gd's in our tests, it told rightly whether a magnet has a net moment or is an antiferromagnet in 74 of 88, and gave a net moment to 14 of the 68 antiferromagnets. Its competing phases and elements may have used any of our builds. Put on one zero, their energies agreed within 0.13 meV per atom in nine of ten, but about one magnetic run in fifty ended in another state."}, "notes": ["The moments are spins alone, and a site's is that within a sphere whose radius is about 0.4 of its atom's shortest bond.", "The gap in r²SCAN is typically 20 to 30% too narrow, by our tests."], "caution": "Some of these results are doubtful; see the notes after them.", "structure": {"cell": {"a": 17.068, "b": 3.995, "c": 8.344, "beta": 104.28}, "sites": [["Li", "4i", -0.0003, 0, 0.7006], ["Sr", "4i", 0.3667, 0, 0.9348], ["Gd", "4i", 0.3344, 0, 0.4103], ["S", "2a", 0, 0, 0], ["S", "2d", 0, 0.5, 0.5], ["S", "4i", 0.1669, 0, 0.3581], ["S", "4i", 0.1751, 0, 0.8175]], "relaxed_in": "r²SCAN", "starting_structure": "a calculated one from the Open Quantum Materials Database"}, "values": {"magnetic_order": "antiferromagnetic", "kind_of_order_is_decided_in_this_method": true, "net_moment_μB_per_formula_unit": 0.0, "site_moments_μB": {"Gd": [6.96, -6.96]}, "list_of_orders": [{"order": "the ground state's order (spins opposed in none of the Gd–Gd pairs at 3.99 Å, all at 4.08 Å, all at 5.48 Å and all at 7.03 Å)", "energy_meV_per_magnetic_atom": -2.2}, {"order": "spins opposed in none of the Gd–Gd pairs at 3.99 Å, all at 4.08 Å, all at 5.48 Å and none at 7.03 Å", "energy_meV_per_magnetic_atom": -2.2}, {"order": "spins opposed in all of the Gd–Gd pairs at 3.99 Å, half at 4.08 Å, all at 5.48 Å and half at 7.03 Å", "energy_meV_per_magnetic_atom": -2.2}, {"order": "spins opposed in all of the Gd–Gd pairs at 3.99 Å, half at 4.08 Å, none at 5.48 Å and half at 7.03 Å", "energy_meV_per_magnetic_atom": -1.4}, {"order": "parallel spins", "energy_meV_per_magnetic_atom": 0}]}, "ground_state": {"method": "r²SCAN", "program": "dft", "energy_above_hull_meV_per_atom": 0}, "notes_on_the_results": {"notes": ["By their coarse meshes of k-points, the list's energies can be several meV off.", "Spins are parallel out to 3.99 Å, and opposed in all of the Gd–Gd pairs at 4.08 Å and in all at 5.48 Å. The spins form alternating (100) layers, 2.8 to 5.5 Å apart. The pairs that S bridges at over 140° are Gd–S–Gd at 5.48 Å (180°), all opposed.", "This is the lowest state found from ten collinear starts. The list's distances and energies, per Gd, are from rougher runs with fewer k-points, on the structure relaxed from parallel spins. With the full k-points, and relaxed only where that promised a gain, this state lies 2.1 meV per Gd below parallel spins. Relaxing this order promised next to no gain, so its structure is the one to which the parallel start relaxed. The list leaves out further states, from −1.4 up."]}}